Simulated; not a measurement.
{"formula": "Ba2RhCuN", "space_group": "P4/mmm", "property": "relaxed structure and formation energy", "method": {"name": "r²SCAN+rVV10", "program": "dft"}, "notes": ["A learned potential took the relaxation's first steps, and DFT finished it. No distortion of lower symmetry was looked for, except any that an order of spins or orbitals brings, so the crystal may be unstable against one.", "The hull is built from a list of measured and predicted phases of these elements, in the same method. Most of those were relaxed by a learned potential and then loosely by DFT, which in a few left the potential's cell as it was.", "In our tests the cohesive energies of 22 transition metals missed by 0.4 eV per atom on average, and a compound carries its elements' errors in proportion.", "The states at the Fermi level are averaged over about 0.1 eV.", "The formation energy is relative to bcc Ba, fcc Rh, fcc Cu and N₂ molecules.", "Our list of phases has no other structure of this formula, so none was compared."], "values": {"formation_energy_eV_per_atom": -0.383, "energy_above_hull_meV_per_atom": 60, "cohesive_energy_eV_per_atom": 4.22, "band_gap_eV": 0.0, "states_at_fermi_level_per_eV_per_atom": 0.4, "unenhanced_sommerfeld_coefficient_mJ_per_K2_per_mol_of_atoms": 0.94, "density_g_per_cm3": 6.25, "volume_Å3_per_atom": 24.17, "magnetic_order": "none", "dimensions_of_bonding": 3, "is_polar": false, "nearest_neighbours_Å": {"Rh–N": 1.89, "Ba–N": 2.83, "Ba–Cu": 3.4}, "neighbours": {"Ba": "2 N at 2.83 Å (180° apart), 4 Rh at 3.40 Å and 4 Cu at 3.40 Å", "Rh": "2 N at 1.89 Å (180° apart) and 8 Ba at 3.40 Å", "Cu": "8 Ba at 3.40 Å", "N": "2 Rh at 1.89 Å (180° apart) and 4 Ba at 2.83 Å [NRh₂Ba₄ octahedron]"}, "shortest_distances_of_other_pairs_Å": {"Ba–Ba": 3.78, "Rh–Rh": 3.78, "Cu–Cu": 3.78, "Rh–Cu": 4.0}, "lowest_mixture_of_other_formulas": [{"formula": "Ba5Rh3N3", "space_group": "P-62m", "share_of_atoms": 0.629, "formation_energy_eV_per_atom": -0.585, "structure_is_by_analogy": true}, {"formula": "Cu", "share_of_atoms": 0.171}, {"formula": "Ba2RhCu", "space_group": "P6_3/mmc", "share_of_atoms": 0.114, "formation_energy_eV_per_atom": -0.172, "structure_is_from": "OQMD"}, {"formula": "Ba2N", "space_group": "R-3m", "share_of_atoms": 0.086, "formation_energy_eV_per_atom": -0.637, "structure_is_from": "the Materials Project"}], "energy_above_that_mixture_meV_per_atom": 60}, "structure": {"cell": {"a": 5.654, "c": 3.78}, "sites": [["Ba", "2e", 0, 0.5, 0.5], ["Rh", "1a", 0, 0, 0], ["Cu", "1c", 0.5, 0.5, 0], ["N", "1b", 0, 0, 0.5]], "relaxed_in": "r²SCAN+rVV10", "before_relaxation": {"source": "a calculated one from the Alexandria database", "space_group": "P4/mmm", "cell": {"a": 5.744, "c": 3.839}, "sites": [["Ba", "2e", 0, 0.5, 0.5], ["Rh", "1a", 0, 0, 0], ["Cu", "1c", 0.5, 0.5, 0], ["N", "1b", 0, 0, 0.5]]}}, "notes_on_the_results": {"notes": ["No lower state came from starting with parallel spins. The first, coarse run had moments, which died in the relaxation."], "on_the_method": {"known_error": "On compounds with a large volume per atom in our tests, it missed measured formation enthalpies by 0.06 eV per atom and volumes by 1.7% on average. Its competing phases and elements may have used any of our builds. Put on one zero, their energies agreed within 0.13 meV per atom in nine of ten, but about one magnetic run in fifty ended in another state."}}, "run_times": {"relaxation_and_ground_state": ["The learned potential PET-MAD, first guess at the structure, which DFT may not use (5 atoms): 11 s on 4 vCPUs (AMD EPYC).", "r²SCAN+rVV10 single point, 5 runs (5 atoms): from 7 s (250 k-points, light settings) to 9 s (250 k-points, spin-polarised, light settings) on 4 vCPUs (AMD EPYC), summing to 43 s.", "r²SCAN+rVV10 relaxation, 3 runs (5 atoms): from 7 s (648 k-points, 3 steps) to 13 s (300 k-points, spin-polarised, 5 steps) on 16 vCPUs (AMD EPYC), summing to 32 s.", "r²SCAN+rVV10 single point with band energies (5 atoms, 350 k-points, bands at 194 k-points): 13 s on 4 vCPUs (AMD EPYC).", "Together these used 13 vCPU-minutes."]}}